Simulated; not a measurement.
{"material": "amorphous SiO₂/largely crystalline HfO₂ with an oxide layer of 75% Gd and 25% Zr", "family": "dipole layers between amorphous silica and largely crystalline hafnia", "design": {"dopant": "Zr", "codopant": "Gd", "share": 75}, "added_cations_1e14_per_cm2": {"Gd": 5.44, "Zr": 1.81}, "method": "Learned potentials made this structure. NEP89 quenched the two films, and PET-MAD relaxed them, and then, with every mass set to 25 u, melted the middle of the stack at 5000 K, held it at 3200 K for 4.5 ps, cooled it to 1400 K in 9 ps and then to 100 K, and relaxed it. r²SCAN in VASP at 420 eV (PAW, Γ point, dipole correction) then relaxed it for up to 12 steps, towards 0.12 eV/Å. Atoms tagged 0 stayed where the potentials put them, and those tagged 2 moved as one body. A threshold shift is the vacuum step of a blank, which is the same stack with a layer of HfO₂, less this stack's. The learned potential is poor for open 4f shells, so it melted Y in place of Gd, and only the DFT relaxation tells the two apart. There Gd is trivalent, with its 4f electrons held in the core, so their levels are left out of the gap. Our DFT code has no PAW file of Eu, Gd or Yb with 4f in the core, so VASP calculated these cells. The undoped ones are our DFT code's.", "check_against_measurements": "This method missed its check: for six elements, differences between mean shifts were 0.32 V off, where 0.25 was allowed and predicting no change gives 0.44. That supports a large change's direction, and not its size. The other quantities are unchecked. Measured with Gd alone, in other stacks: about −0.35 V from a cap of unknown dose, though +0.11 V without the gate's silicon overlayer (Caraveo-Frescas et al., Applied Physics Letters, 2012). No measured shift was compared for Zr.", "limits": "There is no silicon channel, gate metal or fixed charge, and the layer was put at the interface by hand. The potentials have no explicit long-range electrostatics. PET-MAD's energies favour large dipoles more than r²SCAN's do, so it probably exaggerates differences between layers. The slab's free faces can set its gap. The melt's height is fixed by an assumed volume for each oxide, which the added thickness mostly repeats.", "note": "This is one small glass. Its step scatters from glass to glass by 0.6 to 1.2 V, depending on the layer, so only the mean of many is a prediction. A state's shares are of its weight inside VASP's PAW spheres, and another division would give other shares.", "zero_of_the_shifts": "The blank only adds HfO₂ to HfO₂, which should shift nothing, yet its vacuum step lies 0.26 ± 0.05 V from that of the stack with no layer, for an unknown cause. So the zero of these shifts is unsure by about that much, and those from the blank were mostly more negative than the measured ones. This layer's mean shift is negative from the blank and positive from the stack with no layer, so the calculation doesn't show which way it moves a threshold.", "threshold_shift_of_all_cells_V": {"mean": -0.244, "standard_error": 0.07, "cells": 128, "mean_from_the_stack_with_no_layer": 0.021}, "r2SCAN": {"vacuum_step_hafnia_less_silica_eV": -2.21, "slab_gap_eV": 4.076, "highest_filled_state_shares": {"O": 0.95, "Si": 0.0, "Hf": 0.02, "Zr": 0.01, "Gd": 0.02}, "lowest_empty_state_shares": {"O": 0.15, "Si": 0.0, "Hf": 0.84, "Zr": 0.01, "Gd": 0.0}, "threshold_shift_V": 0.283, "largest_force_left_eV_per_angstrom": 0.117, "dopants": {"Gd": {"effective_coordination_number": 5.13, "oxygen_bond_angstrom": 2.258, "share_of_its_oxygens_on_Si": 0.28, "share_of_its_oxygens_on_Hf": 0.68}, "Zr": {"effective_coordination_number": 4.75, "oxygen_bond_angstrom": 2.058, "share_of_its_oxygens_on_Si": 0.18, "share_of_its_oxygens_on_Hf": 0.73}}, "Si_O_Si_bridges": 44, "oxygens_on_one_Si": 8, "O_O_bonds": 0}, "structure_from_the_learned_potentials": {"cell_angstrom": [10.5, 10.5, 29.0], "elements": "O O O O Si O O Si Si Si O O Si O O O O Si Si O O O O O Si Si O Si O O O O O Si Si Si O Si Si Si Si O O O O O O Si O O O O O O O O O O Si Si Si O O Si O O Si O O O Si O O O O O Hf O O Hf O O O O Hf O O O O O O O Hf O Hf O Hf O O Hf O O Hf Hf Hf Hf O Hf Hf O O Hf O O Hf O O O O O O Hf Hf O Hf O O O O O Hf Hf Hf O O Hf O Hf O O Hf O O O Zr Gd O O Gd O O Zr Gd O O Gd O Gd O Gd O O O O O", "tags": "101101000001100010010001011001010111111110001101100101011110111010010001211112222122122111112211122211121112211212122121211121121212222212211222111111111111111111111", "positions_angstrom": [[1.976, 6.235, 10.348], [8.428, 9.501, 7.249], [1.246, 2.605, 9.386], [9.91, 1.24, 16.481], [6.46, 1.243, 5.773], [9.66, 1.862, 13.557], [7.334, 5.438, 5.49], [0.918, 10.482, 6.287], [5.293, 10.36, 8.018], [8.407, 6.592, 5.948], [3.147, 2.494, 5.856], [9.648, 1.562, 11.076], [0.151, 1.489, 12.314], [2.041, 4.934, 5.826], [6.105, 4.55, 7.74], [6.341, 0.931, 7.365], [5.066, 10.361, 9.617], [0.314, 2.493, 8.1], [7.405, 8.448, 7.945], [1.759, 9.404, 10.173], [0.814, 1.424, 7.01], [8.409, 8.034, 5.118], [5.873, 8.886, 7.556], [4.628, 5.444, 9.72], [0.693, 5.272, 6.694], [6.954, 8.274, 13.841], [7.463, 1.077, 9.894], [3.574, 0.929, 5.901], [9.287, 2.164, 8.493], [5.444, 2.822, 9.507], [3.861, 0.274, 7.377], [5.645, 1.511, 11.604], [2.281, 0.068, 5.389], [0.55, 9.2, 9.085], [2.115, 9.524, 11.782], [7.829, 7.787, 11.066], [5.828, 7.368, 14.665], [0.622, 6.264, 9.458], [9.052, 1.079, 9.678], [8.699, 4.854, 10.99], [4.449, 0.572, 10.943], [7.872, 6.982, 7.44], [10.147, 10.115, 5.339], [5.003, 0.852, 5.103], [5.586, 6.081, 17.098], [10.449, 7.736, 9.42], [0.218, 3.897, 7.359], [6.613, 2.314, 10.514], [9.191, 8.257, 11.795], [9.927, 5.966, 5.923], [1.153, 6.205, 7.922], [2.369, 0.666, 16.228], [7.592, 0.254, 5.113], [1.97, 8.216, 12.725], [3.555, 4.084, 7.867], [7.654, 3.56, 10.802], [3.896, 6.082, 12.181], [3.04, 3.959, 10.88], [2.166, 2.668, 10.702], [6.264, 4.364, 6.108], [3.394, 5.528, 10.796], [9.844, 10.23, 9.366], [9.993, 5.155, 9.966], [4.898, 4.13, 8.78], [3.17, 1.446, 10.514], [6.743, 2.852, 5.658], [3.355, 4.049, 6.241], [7.777, 6.165, 10.872], [0.94, 9.397, 7.491], [4.732, 4.597, 5.553], [8.635, 9.6, 5.64], [7.504, 8.441, 9.592], [4.547, 9.576, 22.082], [0.079, 9.469, 14.858], [10.374, 6.007, 18.8], [3.234, 4.362, 20.161], [9.876, 4.167, 14.29], [7.316, 0.83, 23.841], [2.018, 9.574, 21.875], [0.776, 2.576, 23.464], [7.315, 7.832, 23.853], [5.911, 4.566, 19.571], [7.315, 4.325, 23.848], [4.872, 4.33, 23.89], [1.934, 9.411, 19.797], [4.872, 7.824, 23.892], [4.551, 2.578, 22.076], [0.622, 7.914, 20.052], [0.712, 4.212, 20.182], [8.463, 0.739, 20.225], [3.153, 7.792, 20.197], [2.903, 0.826, 20.075], [6.02, 2.577, 23.47], [9.794, 9.576, 22.084], [1.638, 6.086, 19.864], [0.296, 7.681, 16.896], [6.787, 2.679, 19.628], [4.873, 0.829, 23.892], [7.266, 6.085, 21.892], [6.019, 9.576, 23.473], [8.31, 9.572, 18.139], [0.401, 2.184, 18.742], [9.373, 0.806, 18.429], [0.77, 6.077, 23.466], [2.072, 2.743, 19.809], [9.678, 7.939, 18.566], [6.696, 8.109, 12.234], [3.432, 7.826, 22.361], [6.015, 6.077, 23.473], [8.078, 6.604, 17.88], [5.854, 0.86, 19.897], [8.679, 7.828, 22.375], [2.562, 7.894, 15.701], [7.265, 9.578, 21.888], [7.136, 6.155, 19.758], [4.549, 6.078, 22.073], [10.128, 4.33, 23.895], [5.555, 2.572, 17.97], [2.069, 7.83, 23.839], [5.888, 7.707, 19.788], [9.795, 6.08, 22.08], [9.824, 4.061, 18.736], [6.867, 9.584, 19.667], [8.399, 4.424, 20.197], [3.435, 4.328, 22.358], [0.97, 0.078, 12.381], [7.102, 9.804, 14.281], [2.022, 2.579, 21.875], [8.41, 7.85, 20.241], [2.069, 4.323, 23.832], [1.49, 5.983, 16.353], [3.437, 0.827, 22.359], [8.683, 4.329, 22.373], [10.128, 0.828, 23.893], [9.798, 2.58, 22.081], [0.774, 9.574, 23.465], [1.022, 3.124, 14.766], [8.686, 0.828, 22.37], [2.068, 0.824, 23.829], [2.671, 6.082, 18.122], [1.444, 9.362, 16.375], [2.019, 6.083, 21.88], [10.126, 7.825, 23.897], [7.271, 2.582, 21.886], [1.235, 2.308, 16.476], [4.374, 4.407, 17.892], [8.324, 2.623, 18.306], [3.135, 5.293, 15.555], [3.716, 6.882, 14.068], [0.382, 5.887, 14.576], [8.217, 4.64, 15.388], [7.299, 6.274, 15.997], [4.405, 7.759, 18.155], [0.397, 9.874, 18.429], [1.266, 2.619, 12.045], [10.398, 7.764, 13.457], [2.82, 2.774, 17.893], [4.308, 0.792, 18.12], [8.272, 7.478, 14.525], [8.916, 0.274, 14.805], [5.596, 9.569, 18.032], [3.706, 9.983, 11.92], [0.38, 4.284, 16.966], [9.357, 4.692, 12.468], [2.894, 9.349, 18.048]]}, "structure_after_r2SCAN": {"cell_angstrom": [10.5, 10.5, 29.0], "elements": "O O O O Si O O Si Si Si O O Si O O O O Si Si O O O O O Si Si O Si O O O O O Si Si Si O Si Si Si Si O O O O O O Si O O O O O O O O O O Si Si Si O O Si O O Si O O O Si O O O O O Hf O O Hf O O O O Hf O O O O O O O Hf O Hf O Hf O O Hf O O Hf Hf Hf Hf O Hf Hf O O Hf O O Hf O O O O O O Hf Hf O Hf O O O O O Hf Hf Hf O O Hf O Hf O O Hf O O O Zr Gd O O Gd O O Zr Gd O O Gd O Gd O Gd O O O O O", "tags": "101101000001100010010001011001010111111110001101100101011110111010010001211112222122122111112211122211121112211212122121211121121212222212211222111111111111111111111", "positions_angstrom": [[1.966, 6.195, 10.354], [8.428, 9.501, 7.249], [1.253, 2.617, 9.379], [9.796, 1.446, 16.428], [6.46, 1.243, 5.773], [9.698, 1.968, 13.543], [7.334, 5.438, 5.49], [0.918, 10.482, 6.287], [5.293, 10.36, 8.018], [8.407, 6.592, 5.948], [3.147, 2.494, 5.856], [9.674, 1.59, 11.074], [0.182, 1.551, 12.307], [2.041, 4.934, 5.826], [6.105, 4.55, 7.74], [6.341, 0.931, 7.365], [5.083, 10.364, 9.622], [0.314, 2.493, 8.1], [7.405, 8.448, 7.945], [1.764, 9.446, 10.166], [0.814, 1.424, 7.01], [8.409, 8.034, 5.118], [5.873, 8.886, 7.556], [4.644, 5.471, 9.693], [0.693, 5.272, 6.694], [6.85, 8.416, 13.787], [7.476, 1.087, 9.925], [3.574, 0.929, 5.901], [9.287, 2.164, 8.493], [5.446, 2.818, 9.498], [3.861, 0.274, 7.377], [5.645, 1.534, 11.611], [2.281, 0.068, 5.389], [0.551, 9.213, 9.082], [2.122, 9.574, 11.764], [7.788, 7.836, 11.053], [5.748, 7.5, 14.617], [0.619, 6.262, 9.453], [9.06, 1.087, 9.686], [8.672, 4.893, 10.965], [4.466, 0.583, 10.938], [7.872, 6.982, 7.44], [10.147, 10.115, 5.339], [5.003, 0.852, 5.103], [5.55, 6.229, 17.006], [10.47, 7.745, 9.447], [0.218, 3.897, 7.359], [6.615, 2.33, 10.512], [9.132, 8.346, 11.787], [9.927, 5.966, 5.923], [1.153, 6.205, 7.922], [2.263, 0.789, 16.161], [7.592, 0.254, 5.113], [1.969, 8.257, 12.698], [3.555, 4.084, 7.867], [7.635, 3.592, 10.8], [3.906, 6.067, 12.157], [3.113, 3.941, 10.821], [2.202, 2.674, 10.668], [6.264, 4.364, 6.108], [3.409, 5.524, 10.765], [9.843, 10.234, 9.376], [9.963, 5.178, 9.944], [4.898, 4.13, 8.78], [3.178, 1.432, 10.487], [6.743, 2.852, 5.658], [3.355, 4.049, 6.241], [7.756, 6.211, 10.889], [0.94, 9.397, 7.491], [4.732, 4.597, 5.553], [8.635, 9.6, 5.64], [7.494, 8.468, 9.58], [4.458, 9.755, 21.983], [-0.031, 9.628, 14.859], [10.238, 6.174, 18.797], [3.159, 4.517, 20.087], [9.847, 4.273, 14.255], [7.227, 1.009, 23.743], [1.929, 9.753, 21.777], [0.687, 2.755, 23.365], [7.226, 8.011, 23.755], [5.846, 4.748, 19.482], [7.226, 4.504, 23.749], [4.783, 4.509, 23.792], [1.866, 9.58, 19.708], [4.783, 8.003, 23.794], [4.462, 2.757, 21.978], [0.551, 8.094, 19.96], [0.652, 4.379, 20.091], [8.387, 0.906, 20.149], [3.073, 7.978, 20.126], [2.826, 0.989, 19.993], [5.932, 2.756, 23.372], [9.705, 9.755, 21.986], [1.522, 6.262, 19.794], [0.223, 7.814, 16.87], [6.709, 2.86, 19.54], [4.785, 1.008, 23.794], [7.178, 6.264, 21.794], [5.93, 9.755, 23.375], [8.244, 9.747, 18.067], [0.317, 2.325, 18.715], [9.299, 0.98, 18.359], [0.681, 6.256, 23.368], [2.002, 2.91, 19.729], [9.596, 8.107, 18.503], [6.63, 8.186, 12.186], [3.344, 8.006, 22.263], [5.926, 6.256, 23.375], [8.001, 6.79, 17.815], [5.796, 1.032, 19.804], [8.591, 8.007, 22.276], [2.434, 8.013, 15.632], [7.176, 9.757, 21.79], [7.06, 6.322, 19.678], [4.461, 6.258, 21.975], [10.039, 4.509, 23.796], [5.509, 2.745, 17.883], [1.98, 8.009, 23.741], [5.832, 7.88, 19.719], [9.707, 6.259, 21.982], [9.749, 4.222, 18.683], [6.804, 9.757, 19.585], [8.314, 4.595, 20.128], [3.347, 4.507, 22.26], [0.982, 0.121, 12.393], [6.919, 9.955, 14.204], [1.933, 2.758, 21.777], [8.333, 8.028, 20.166], [1.98, 4.503, 23.734], [1.422, 6.126, 16.304], [3.348, 1.006, 22.26], [8.594, 4.508, 22.275], [10.04, 1.007, 23.794], [9.709, 2.759, 21.982], [0.685, 9.753, 23.367], [1.022, 3.307, 14.748], [8.597, 1.007, 22.272], [1.98, 1.004, 23.731], [2.548, 6.254, 18.077], [1.357, 9.491, 16.336], [1.93, 6.262, 21.781], [10.038, 8.004, 23.799], [7.182, 2.762, 21.788], [1.158, 2.44, 16.434], [4.277, 4.571, 17.764], [8.253, 2.793, 18.251], [3.095, 5.417, 15.591], [3.648, 6.974, 14.006], [0.329, 5.994, 14.544], [8.206, 4.778, 15.346], [7.257, 6.414, 15.927], [4.354, 7.905, 18.066], [0.321, 10.05, 18.354], [1.316, 2.656, 12.023], [10.369, 7.897, 13.446], [2.733, 2.907, 17.821], [4.236, 0.957, 17.996], [8.187, 7.67, 14.497], [8.766, 0.422, 14.769], [5.558, 9.728, 17.948], [3.713, 10.013, 11.933], [0.327, 4.443, 16.955], [9.336, 4.742, 12.443], [2.81, 9.488, 17.959]]}, "run_times": ["melt and quench of 2 cells with the learned potential PET-MAD, 64 runs (165 atoms): 2,067 to 12,737 s each on 4 vCPUs (AMD EPYC, Intel Xeon).", "r²SCAN relaxation in VASP, 128 runs (165 atoms): 1,001 to 4,158 s each on 16 vCPUs (AMD EPYC, Intel Xeon).", "HSE06 single point in VASP, 4 runs (165 atoms): 1,374 to 1,859 s each on 16 vCPUs (AMD EPYC, Intel Xeon)."]}